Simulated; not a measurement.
{"formula": "MgPt3Cu2", "space_group": "Cmmm", "property": "plasma frequency and Fermi velocity", "method": {"name": "r²SCAN", "program": "The DFT code and BoltzTraP2 26.3.1", "known_error": "In our tests on 28 metals, its plasma frequencies missed the measured ones by 13% in the median and were mostly too high, most of all in the magnets Fe and FeSn, at 1.7 and 2.6 times the measured."}, "notes": ["BoltzTraP2 interpolated the bands from 1367 irreducible k-points. The sums over the Fermi surface are at 300 K, without spin–orbit coupling. The plasma frequency is Drude's, unscreened. All electrons are taken to have one mean free path λ, which isn't calculated. Correlations that make electrons heavier are left out."], "values": {"plasma_frequency_eV": 5.94, "rms_fermi_velocity_1e5_m_per_s": 7.04, "resistivity_times_mean_free_path_1e-16_ohm_m2": 10.6, "lowest_plasma_frequency_eV": 4.91, "highest_plasma_frequency_eV": 6.64, "resistivity_times_mean_free_path_along_best_axis_1e-16_ohm_m2": 8.65, "resistivity_times_mean_free_path_along_worst_axis_1e-16_ohm_m2": 15.1}, "structure": {"cell": {"a": 3.97, "b": 11.833, "c": 7.196}, "sites": [["Mg", "4i", 0, 0.1594, 0], ["Pt", "4k", 0, 0, 0.263], ["Pt", "8n", 0, 0.3345, 0.2557], ["Cu", "2b", 0.5, 0, 0], ["Cu", "2c", 0.5, 0, 0.5], ["Cu", "4j", 0, 0.1705, 0.5]], "relaxed_in": "r²SCAN", "starting_structure": "a calculated one from the Alexandria database"}, "ground_state": {"method": "r²SCAN", "program": "dft", "energy_above_hull_meV_per_atom": 30, "magnetic_order": "none"}, "notes_on_the_results": {"notes": ["The plasma frequency is 6.64 eV along a, 6.12 along b and 4.91 along c, with a root mean square of 5.94. On their own k-mesh, these sums have 0.38 states per eV and atom at the Fermi level.", "The resistivity times λ is 8.65 × 10⁻¹⁶ Ω m² along a, 9.78 along b and 15.1 along c, with a harmonic mean of 10.6."]}, "run_times": {"this_property": ["r²SCAN single point with band energies, 8 runs (12 atoms, 300 k-points): from 10 s (bands at 88 k-points) to 31 s (bands at 683 k-points) on 16 vCPUs (AMD EPYC), summing to 2.9 min.", "BoltzTraP2, band interpolation and Boltzmann transport, 4 runs (12 atoms, 8 bands): from 14 s (88 irreducible k-points) to 22 s (1,367 irreducible k-points) on 4 vCPUs (AMD EPYC), summing to 75 s.", "Together these used 51 vCPU-minutes."]}}